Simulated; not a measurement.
{"formula": "Cu2ZrTe2S", "space_group": "C2/m", "property": "elastic stiffness", "method": {"name": "r²SCAN, from the stresses under strains of about 1% with the atoms relaxed, at 0 K", "program": "dft", "known_error": "In our tests of r²SCAN on semiconductors and insulators without moments, the bulk modulus was typically 6% from the measured one (167 crystals), and the shear modulus 4%, mostly too high (57). The strained cells have tetrahedra with Blöchl's correction."}, "notes": ["The constants are the independent ones, in Voigt's notation, with x along a and y in the plane of a and b.", "The first three moduli are a polycrystal's, as Hill's means of Reuss's and Voigt's bounds, and they give the sound speeds and the Debye temperature. The hydrostatic bulk modulus is a single crystal's, in the limit of zero pressure. The minimum conductivity is Cahill's estimate of what vibrations alone would carry in the same solid fully disordered, at high temperature, and isn't the crystal's.", "An elastically stable crystal can still have unstable vibrations.", "The values leave out spin–orbit coupling.", "The remaining notes are on the crystal's structure and ground state.", "r²SCAN puts Cu's and Ag's filled d levels too high, so such a compound's gap is typically 0.6 to 1.1 eV too narrow, and can close."], "structure": {"cell": {"a": 19.664, "b": 4.011, "c": 7.251, "beta": 98.59}, "sites": [["Cu", "4i", 0.0419, 0, 0.1623], ["Cu", "4i", 0.2868, 0, 0.5774], ["Zr", "4i", 0.3614, 0, 0.9519], ["Te", "4i", 0.25, 0, 0.2182], ["Te", "4i", 0.4204, 0, 0.625], ["S", "4i", 0.0811, 0, 0.8781]], "relaxed_in": "r²SCAN", "starting_structure": "a calculated one from the Open Quantum Materials Database"}, "values": {"bulk_modulus_GPa": 47.9, "shear_modulus_GPa": 23.1, "young_modulus_GPa": 59.6, "poisson_ratio": 0.29, "elastically_stable": true, "elastic_constants_GPa": {"C11": 96.9, "C12": 33.0, "C13": 31.4, "C22": 109, "C23": 30.9, "C33": 61.2, "C44": 17.8, "C55": 28.4, "C66": 17.7, "C15": 10.2, "C25": 7.4, "C35": 9.1, "C46": 2.0}, "density_g_per_cm3": 5.94, "hydrostatic_bulk_modulus_GPa": 44.8, "bulk_modulus_bounds_GPa": [44.8, 50.9], "shear_modulus_bounds_GPa": [21.9, 24.3], "universal_anisotropy_index": 0.69, "bulk_over_shear_modulus": 2.08, "young_moduli_along_x_y_z_GPa": [76.7, 90.1, 46.0], "linear_compressibilities_along_x_y_z_per_TPa": [5.56, 4.47, 12.3], "longitudinal_sound_speed_km_per_s": 3.64, "transverse_sound_speed_km_per_s": 1.97, "mean_sound_speed_km_per_s": 2.2, "debye_temperature_K": 228, "minimum_lattice_thermal_conductivity_W_per_m_K": 0.51}, "ground_state": {"method": "r²SCAN", "program": "dft", "energy_above_hull_meV_per_atom": 9, "magnetic_order": "none"}, "run_times": {"this_property": ["r²SCAN relaxation in a fixed cell for the elastic constants, 9 runs (12 atoms, 1,568 k-points): from 63 s to 2.8 min (both of those: 7 steps) on 16 vCPUs (AMD EPYC), summing to 16 min.", "r²SCAN single point for the elastic constants (12 atoms, 1,568 k-points): 61 s on 16 vCPUs (AMD EPYC).", "Together these used 4.5 vCPU-hours."]}}